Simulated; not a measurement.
{"formula": "Hf2NbIr", "space_group": "P4/mmm", "property": "magnetic ground state among collinear orders", "method": {"name": "r²SCAN", "program": "dft", "known_error": "On metals with no moment on V to Ni or in an f shell in our tests, it told rightly whether a magnet has a net moment or is an antiferromagnet in 4 of 7, gave moments to 7 of 18 that have no magnetic order, and made weak magnets' moments several times too large. Its competing phases and elements may have used any of our builds. Put on one zero, their energies agreed within 0.13 meV per atom in nine of ten, but about one magnetic run in fifty ended in another state."}, "notes": ["The moments are spins alone, and a site's is that within a sphere whose radius is about 0.4 of its atom's shortest bond.", "The values with spin–orbit coupling rest on a further run, with no atom moved and the spins started along c. All the others leave it out."], "caution": "Some of these results are doubtful; see the notes after them.", "structure": {"cell": {"a": 3.281, "c": 6.884}, "sites": [["Hf", "2g", 0, 0, 0.2646], ["Nb", "1c", 0.5, 0.5, 0], ["Ir", "1d", 0.5, 0.5, 0.5]], "relaxed_in": "r²SCAN", "starting_structure": "a calculated one from the Alexandria database"}, "values": {"magnetic_order": "antiferromagnetic", "kind_of_order_is_decided_in_this_method": false, "net_moment_μB_per_formula_unit": 0.0, "site_moments_μB": {"Nb": [0.17, -0.17]}, "with_spin_orbit": {"sizes_of_spin_moments_μB": {"Nb": 0.21}}, "without_it_on_the_same_k_points": {"sizes_of_spin_moments_μB": {"Nb": 0.2}}, "list_of_orders": [{"order": "the ground state's order (spins opposed in all of the Nb–Nb pairs at 3.28 Å)", "energy_meV_per_magnetic_atom": -1.1}, {"order": "no moments", "energy_meV_per_magnetic_atom": 0}]}, "ground_state": {"method": "r²SCAN", "program": "dft", "energy_above_hull_meV_per_atom": 97}, "notes_on_the_results": {"notes": ["By their coarse meshes of k-points, the list's energies can be several meV off.", "The magnetic order is undecided, since the lowest states are too close to rank with confidence. The values are for one of them. Spins are opposed in all of the Nb–Nb pairs at 3.28 Å and in none at 4.64 Å. The spins form alternating (110) layers, 2.3 Å apart. Only some starts reach its moments, and DFT often gives such a metal moments that the real one lacks, so this one's may not be real.", "This is the lowest state found from eight collinear starts. The list's distances and energies, per Nb, are from rougher runs with fewer k-points, on the structure relaxed from parallel spins. With the full k-points, and relaxed only where that promised a gain, this state lies 1.2 meV per Nb below the state without moments. Relaxing this order promised next to no gain, so its structure is the one to which the parallel start relaxed."]}}